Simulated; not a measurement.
{"formula": "Mn2TeO6", "space_group": "Pbcm", "property": "Bader charges", "method": {"name": "r²SCAN+U (U = 1.7 eV on Mn), with Bader's analysis of the density", "program": "our DFT code", "known_error": "In our tests on over 100 crystals, our DFT code's and VASP's mean charges of an element differed by 0.01 e in the median, and by about 0.3 e at most, in perchlorates, where our DFT code's match a calculation with all the electrons."}, "notes": ["A Bader charge is not an oxidation state: in a salt it's usually smaller, and in an alloy it also counts how the atoms share the space.", "Our own script averages the atoms' charges, and gives any maximum of the density on a bond between two like atoms of a non-metal or metalloid to those atoms.", "The values leave out spin–orbit coupling.", "The remaining notes are on the crystal's structure and ground state.", "In our tests on oxides, the gap in r²SCAN with a U missed measured ones by 0.5 eV on average, and was about as often too wide as too narrow.", "r²SCAN+U can choose the wrong magnetic order, or give one to a crystal that really has none."], "structure": {"cell": {"a": 9.174, "b": 13.084, "c": 6.486}, "sites": [["Mn", "4d", 0.1509, 0.126, 0.25], ["Mn", "4d", 0.1793, 0.6237, 0.25], ["Mn", "4d", 0.3316, 0.3679, 0.25], ["Mn", "4d", 0.3365, 0.8829, 0.25], ["Te", "4d", 0.0086, 0.8748, 0.25], ["Te", "4d", 0.491, 0.1263, 0.25], ["O", "4d", 0.1419, 0.2709, 0.25], ["O", "4d", 0.1618, 0.4598, 0.25], ["O", "4d", 0.1597, 0.9796, 0.25], ["O", "4d", 0.1783, 0.7878, 0.25], ["O", "4d", 0.4915, 0.9783, 0.25], ["O", "4d", 0.496, 0.2749, 0.25], ["O", "8e", 0.0181, 0.6239, 0.0491], ["O", "8e", 0.3344, 0.1289, 0.0529], ["O", "8e", 0.3437, 0.6232, 0.0617]], "relaxed_in": "r²SCAN+U (U = 1.7 eV on Mn)", "starting_structure": "a calculated one from the Open Quantum Materials Database"}, "values": {"mean_charges_e": {"Mn": 1.9, "Te": 3.43, "O": -1.2}, "mean_basin_volumes_Å3": {"Mn": 7.8, "Te": 8.7, "O": 12.2}}, "ground_state": {"method": "r²SCAN+U", "program": "our DFT code", "energy_above_hull_meV_per_atom": 0, "magnetic_order": "ferromagnetic"}, "notes_on_the_results": {"notes": ["The remaining notes are on the crystal's structure and ground state.", "The gap depends on the magnetic order: on the k-points of the final runs in r²SCAN+U, an order with opposed spins at +13.3 meV per Mn has a gap about 0.3 eV wider than the given order's."]}, "run_times": {"this_property": ["Our DFT code, r²SCAN+U single point with Bader charges (72 atoms, 60 k-points, spin-polarised): 6.1 min on 16 vCPUs (Intel Xeon)."]}}